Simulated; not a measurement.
{"formula": "Cs4U2V2O13", "space_group": "Pmmn", "property": "effective masses", "method": {"name": "r²SCAN without spin–orbit coupling or phonons, as the bare bands' conductivity masses, averaged over each edge's carriers at 300 K", "program": "The DFT code and BoltzTraP2 26.3.1"}, "notes": ["A carrier's mass is the harmonic mean over directions.", "The distance to the next band is the least at one k-point, among the states within 0.1 eV of the edge.", "A density-of-states mass gives the effective density of states at 300 K, and can lie under the conductivity mass where a band isn't parabolic.", "Values are capped at 50 mₑ. A heavier mass is only rough, and the interpolation's noise can make it far too light.", "In reality an actinide's 5f bands are much changed by spin–orbit coupling and by correlation, which are left out, so the figures for any edge that is made of them are only a rough guide.", "The remaining notes are on the crystal's structure and ground state.", "Where empty 5f levels set the gap, that in r²SCAN can be far narrower than a hybrid functional's, and we haven't tested it against measurement.", "With spin–orbit coupling a gap in r²SCAN is usually too narrow, so it needn't be nearer the real one than the gap without."], "caution": "Some of these results are doubtful; see the notes after them.", "structure": {"origin_choice": 2, "cell": {"a": 8.449, "b": 13.66, "c": 7.189}, "sites": [["Cs", "2a", 0.25, 0.25, 0.2309], ["Cs", "2b", 0.25, 0.75, 0.8708], ["Cs", "4e", 0.25, 0.5542, 0.4877], ["U", "4c", 0, 0, 0], ["V", "4f", 0.0413, 0.25, 0.7148], ["O", "2a", 0.25, 0.25, 0.6688], ["O", "4e", 0.25, 0.5116, 0.9548], ["O", "4f", 0.5516, 0.25, 0.5142], ["O", "8g", -0.011, 0.1481, 0.8386], ["O", "8g", 0.0322, 0.0677, 0.2204]], "relaxed_in": "r²SCAN", "starting_structure": "a measured one from the Crystallography Open Database"}, "values": {"electron_mass_mₑ": "over 50", "electron_masses_by_direction_mₑ": {"along a": 28, "along b": "over 50", "along c": "over 50"}, "electron_density_of_states_mass_mₑ": 23, "effective_density_of_conduction_states_at_300_K_per_cm3": 2.7e+21, "conduction_bottom_at": "Γ", "distance_to_the_next_conduction_band_eV": 0.0, "hole_mass_mₑ": 4.4, "hole_masses_by_direction_mₑ": {"along b": 3.3, "along c": 4.8, "along a": 5.8}, "hole_density_of_states_mass_mₑ": 4.0, "effective_density_of_valence_states_at_300_K_per_cm3": 2e+20, "valence_top_at": "Γ", "distance_to_the_next_valence_band_eV": 0.0}, "ground_state": {"method": "r²SCAN", "program": "dft", "energy_above_hull_meV_per_atom": 0, "magnetic_order": "none"}, "notes_on_the_results": {"notes": ["Electrons, whose edge lies at Γ: 27.9 mₑ along a, 120 along b and 630 along c, with a harmonic mean of 65. Their density-of-states mass, with all bands and valleys, is 22.8 mₑ. At the edge's own wavevector, the next band lies 0.01 eV higher. Among the states within 0.1 eV of the edge, that vertical distance falls to zero.", "The remaining notes are on the crystal's structure and ground state.", "The ground state's band edges weren't searched for again with spin–orbit coupling, so its gap with that may be too wide."], "on_the_method": {"known_error": "We have no test on bands as narrow as its electrons' and holes', whose masses depend strongly on the functional, and whose real carriers often hop as small polarons."}}, "run_times": {"this_property": ["r²SCAN single point with band energies, 5 runs (42 atoms, 18 k-points): from 20 s (bands at 20 k-points) to 2.4 min (bands at 320 k-points) on 16 vCPUs (AMD EPYC), summing to 7.0 min.", "r²SCAN single point with band energies (42 atoms, 18 k-points, bands at 1 k-point): 27 s on 4 vCPUs (AMD EPYC).", "BoltzTraP2, band interpolation and Boltzmann transport (42 atoms, 17 bands, 264 irreducible k-points): 3 s on 4 vCPUs (AMD EPYC).", "Together these used 1.9 vCPU-hours."]}}